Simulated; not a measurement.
{"formula": "Ta2MoB2", "space_group": "P4/mbm", "property": "plasma frequency and Fermi velocity", "method": {"name": "r²SCAN", "program": "The DFT code and BoltzTraP2 26.3.1", "known_error": "In our tests on 28 metals, its plasma frequencies missed the measured ones by 13% in the median and were mostly too high, most of all in the magnets Fe and FeSn, at 1.7 and 2.6 times the measured."}, "notes": ["BoltzTraP2 interpolated the bands from 420 irreducible k-points. The sums over the Fermi surface are at 300 K, without spin–orbit coupling. The plasma frequency is Drude's, unscreened. All electrons are taken to have one mean free path λ, which isn't calculated. Correlations that make electrons heavier are left out."], "values": {"plasma_frequency_eV": 3.24, "rms_fermi_velocity_1e5_m_per_s": 4.81, "resistivity_times_mean_free_path_1e-16_ohm_m2": 24.3, "lowest_plasma_frequency_eV": 2.99, "highest_plasma_frequency_eV": 3.68, "resistivity_times_mean_free_path_along_best_axis_1e-16_ohm_m2": 18.2, "resistivity_times_mean_free_path_along_worst_axis_1e-16_ohm_m2": 29.2}, "structure": {"cell": {"a": 6.089, "c": 3.268}, "sites": [["Ta", "4g", 0.1784, 0.6784, 0], ["Mo", "2b", 0, 0, 0.5], ["B", "4h", 0.3907, 0.8907, 0.5]], "relaxed_in": "r²SCAN", "starting_structure": "a calculated one from the Open Quantum Materials Database"}, "ground_state": {"method": "r²SCAN", "program": "dft", "energy_above_hull_meV_per_atom": 0, "magnetic_order": "none"}, "notes_on_the_results": {"notes": ["The plasma frequency is 2.99 eV in the ab plane and 3.68 along c, with a root mean square of 3.24. On their own k-mesh, these sums have 0.21 states per eV and atom at the Fermi level.", "The resistivity times λ is 29.2 × 10⁻¹⁶ Ω m² in the ab plane and 18.2 along c, with a harmonic mean of 24.3."]}, "run_times": {"this_property": ["r²SCAN single point with band energies (10 atoms, 350 k-points, bands at 75 k-points): 14 s on 4 vCPUs (AMD EPYC).", "r²SCAN single point with band energies, 4 runs (10 atoms, 350 k-points): from 8 s (bands at 420 k-points) to 10 s (bands at 320 k-points) on 16 vCPUs (AMD EPYC), summing to 36 s.", "BoltzTraP2, band interpolation and Boltzmann transport, 3 runs (10 atoms, 6 bands): from 5 s (175 irreducible k-points) to 8 s (420 irreducible k-points) on 4 vCPUs (Intel Xeon), summing to 19 s.", "Together these used 12 vCPU-minutes."]}}